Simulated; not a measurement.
{"formula": "Sr2Pt12Ge7", "space_group": "P-6", "property": "plasma frequency and Fermi velocity", "method": {"name": "r²SCAN", "program": "The DFT code and BoltzTraP2 26.3.1", "known_error": "In our tests on 28 metals, its plasma frequencies missed the measured ones by 13% in the median and were mostly too high, most of all in the magnets Fe and FeSn, at 1.7 and 2.6 times the measured."}, "notes": ["BoltzTraP2 interpolated the bands from 493 irreducible k-points. The sums over the Fermi surface are at 300 K, without spin–orbit coupling. The plasma frequency is Drude's, unscreened. All electrons are taken to have one mean free path λ, which isn't calculated. Correlations that make electrons heavier are left out."], "structure": {"cell": {"a": 10.205, "c": 4.002}, "sites": [["Sr", "1a", 0, 0, 0], ["Sr", "1d", "1/3", "2/3", 0.5], ["Pt", "3j", 0.1129, 0.3968, 0], ["Pt", "3j", 0.396, 0.2163, 0], ["Pt", "3k", 0.0479, 0.7781, 0.5], ["Pt", "3k", 0.5237, 0.0783, 0.5], ["Ge", "1e", "2/3", "1/3", 0], ["Ge", "3j", 0.0714, 0.6184, 0], ["Ge", "3k", 0.2634, 0.0435, 0.5]], "relaxed_in": "r²SCAN", "starting_structure": "a calculated one from the Alexandria database"}, "values": {"plasma_frequency_eV": 2.58, "rms_fermi_velocity_1e5_m_per_s": 3.59, "resistivity_times_mean_free_path_1e-16_ohm_m2": 29.2, "lowest_plasma_frequency_eV": 2.39, "highest_plasma_frequency_eV": 2.92, "resistivity_times_mean_free_path_along_best_axis_1e-16_ohm_m2": 23.6, "resistivity_times_mean_free_path_along_worst_axis_1e-16_ohm_m2": 33.1}, "ground_state": {"method": "r²SCAN", "program": "dft", "energy_above_hull_meV_per_atom": 23, "magnetic_order": "none"}, "notes_on_the_results": {"notes": ["The plasma frequency is 2.39 eV in the ab plane and 2.92 along c, with a root mean square of 2.58. On their own k-mesh, these sums have 0.34 states per eV and atom at the Fermi level.", "The resistivity times λ is 33.1 × 10⁻¹⁶ Ω m² in the ab plane and 23.6 along c, with a harmonic mean of 29.2.", "The remaining notes are on the crystal's structure and ground state.", "Another structure of this formula, one built by analogy with a form of Sr₂Pd₁₂Ge₇, in space group P-3, lies 15 meV per atom below the crystal."]}, "run_times": {"this_property": ["r²SCAN single point with band energies, 7 runs (21 atoms, 160 k-points): from 38 s (bands at 81 k-points) to 4.2 min (bands at 493 k-points) on 16 vCPUs, summing to 18 min.", "BoltzTraP2, band interpolation and Boltzmann transport, 4 runs (21 atoms): from 2 s (6 bands, 35 irreducible k-points) to 4 s (6 bands, 493 irreducible k-points) on 4 vCPUs (AMD EPYC), summing to 12 s.", "Together these used 4.7 vCPU-hours."]}}